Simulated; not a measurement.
{"formula": "ScSi", "space_group": "Cmcm", "property": "phonon spectrum", "method": {"name": "harmonic phonons by finite displacements in r²SCAN", "program": "The DFT code for the forces and phonopy 4.13 for the interpolation, with our own scripts for the force constants and sums", "known_error": "In our tests on crystals that r²SCAN makes metals without moments, the entropy at 298 K was typically 2% from the measured one and at worst 13% too low (13 crystals), the highest optical frequency at Γ, without any longitudinal shift, typically 4% and at worst 14% (14), and the zone's boundary wasn't tested."}, "notes": ["The force constants are from frozen waves at 12 distinct wavevectors, on a superlattice that is at least 10 Å across.", "The electrons are smeared by 0.15 eV, which weakens any anomaly that comes from the Fermi surface.", "The sums over the modes are given whether or not the crystal survives to each temperature, and leave out anharmonicity, thermal expansion and the electrons' part.", "The k-points can move a metal's low modes far: in our tests a denser mesh raised one by half in one metal, and made a large imaginary one real in another.", "An instability that the Fermi surface causes between the calculated wavevectors could be missed, as could a weak one to a uniform strain.", "The Debye temperature is that of a Debye spectrum with the same mean frequency, and can lie far from the usual one, which rests on the sound waves.", "The dispersion's lines are in the reciprocal axes of the conventional cell, and run from Γ up to the wave that doubles the primitive cell. A point with * is interpolated, which is least sure for the lowest branches, and can make a real mode imaginary.", "Wavevectors q are in the reciprocal axes of the conventional cell."], "values": {"has_imaginary_modes": false, "highest_frequency_cm-1": 399, "optical_frequencies_at_gamma_cm-1": [194, 214, 221, 284, 305, 324, 347, 382, 394], "frequencies_at_zone_boundary_cm-1": {"q = (1, 0, 0)": [97, 114, 166, 192, 203, 237, 246, 308, 321, 345, 363, 399], "q = (1/2, 1/2, 0)": [155, 200, 209, 217, 223, 239, 241, 274, 307, 314, 374, 382], "q = (1/2, 1/2, 1/2)": [161, 161, 185, 185, 205, 205, 269, 269, 326, 326, 386, 386], "q = (0, 0, 1/2)": [162, 162, 222, 222, 227, 227, 274, 274, 289, 289, 375, 375], "q = (1, 0, 1/2)": [199, 199, 208, 208, 234, 234, 272, 272, 286, 286, 375, 375]}, "dispersion_cm-1": {"(ζ, 0, 0)": {"ζ = 0": [0, 0, 0, 194, 214, 221, 284, 305, 324, 347, 382, 394], "ζ = 1/4*": [97, 129, 140, 209, 223, 226, 279, 285, 320, 334, 382, 389], "ζ = 1/2": [157, 209, 209, 209, 225, 235, 240, 280, 308, 310, 376, 382], "ζ = 3/4*": [150, 160, 180, 196, 201, 239, 255, 282, 316, 331, 367, 392], "ζ = 1": [97, 114, 166, 192, 203, 237, 246, 308, 321, 345, 363, 399]}, "(0, ζ, 0)": {"ζ = 0": [0, 0, 0, 194, 214, 221, 284, 305, 324, 347, 382, 394], "ζ = 1/4*": [33, 37, 72, 192, 211, 218, 283, 306, 324, 347, 379, 394], "ζ = 1/2": [64, 72, 138, 184, 203, 210, 280, 307, 323, 346, 371, 395], "ζ = 3/4*": [87, 100, 173, 195, 196, 206, 269, 307, 322, 345, 365, 398], "ζ = 1": [97, 114, 166, 192, 203, 237, 246, 308, 321, 345, 363, 399]}, "(0, 0, ζ)": {"ζ = 0": [0, 0, 0, 194, 214, 221, 284, 305, 324, 347, 382, 394], "ζ = 1/8*": [41, 65, 76, 203, 212, 219, 288, 301, 319, 342, 374, 393], "ζ = 1/4*": [83, 126, 147, 211, 212, 224, 289, 289, 305, 329, 360, 393], "ζ = 3/8*": [125, 182, 189, 204, 219, 243, 277, 283, 285, 310, 359, 389], "ζ = 1/2": [162, 162, 222, 222, 227, 227, 274, 274, 289, 289, 375, 375]}}, "density_of_states": {"bin_width_cm-1": 20, "percent_of_modes": [0, 0, 0, 1, 1, 2, 2, 5, 6, 9, 17, 7, 1, 10, 7, 8, 6, 4, 5, 8]}, "mean_frequency_cm-1": 255, "mean_frequency_by_element_cm-1": {"Sc": 216, "Si": 294}, "debye_temperature_of_the_mean_frequency_K": 489, "widest_gap_cm-1": 0, "zero_point_energy_meV_per_atom": 47.4, "vibrational_free_energy_meV_per_atom": {"50 K": 47, "100 K": 46, "200 K": 36, "298 K": 17, "600 K": -82, "1000 K": -272}, "vibrational_entropy_J_per_K_mol_atoms": {"50 K": 0.7, "100 K": 4.5, "200 K": 14.6, "298 K": 22.8, "600 K": 39.0, "1000 K": 51.5}, "isochoric_heat_capacity_J_per_K_mol_atoms": {"50 K": 2.2, "100 K": 9.8, "200 K": 18.8, "298 K": 21.8, "600 K": 24.1, "1000 K": 24.6}, "isochoric_specific_heat_at_298_K_J_per_g_K": 0.598, "mean_on_site_force_constant_N_per_m": {"Sc": 132, "Si": 153}, "rms_displacement_along_one_axis_at_298_K_Å": {"Sc": 0.071, "Si": 0.072}, "rms_displacement_along_one_axis_at_0_K_Å": {"Sc": 0.044, "Si": 0.048}, "rms_displacement_by_axis_at_298_K_Å": {"Sc": {"a": 0.07, "b": 0.069, "c": 0.074}, "Si": {"a": 0.072, "b": 0.074, "c": 0.068}}}, "structure": {"cell": {"a": 3.992, "b": 9.892, "c": 3.663}, "sites": [["Sc", "4c", 0, 0.139, 0.25], ["Si", "4c", 0, 0.4193, 0.25]], "relaxed_in": "r²SCAN", "starting_structure": "a calculated one from the Materials Project"}, "ground_state": {"method": "r²SCAN", "program": "dft", "energy_above_hull_meV_per_atom": 0, "magnetic_order": "none"}, "notes_on_the_results": {"notes": ["The zone's boundary is listed only where a wave doubles the cell. The softest mode there has 57% of its kinetic energy on Sc and 43% on Si, and moves the atoms mostly along c. Si moves furthest.", "The spectrum has no gap wider than 6 cm⁻¹."]}, "run_times": {"this_property": ["r²SCAN single point (4 atoms, 2,048 k-points): 18 s on 4 vCPUs (Intel Xeon).", "r²SCAN single point, 42 runs: from 14 s (4 atoms, 2,048 k-points) to 65 s (16 atoms, 512 k-points) on 16 vCPUs, summing to 26 min.", "phonopy, phonon spectrum and thermal properties from given force constants (4 atoms): 2 s on 4 vCPUs (Intel Xeon).", "phonopy, phonon density of states from given force constants (4 atoms): 2 s on 4 vCPUs (Intel Xeon).", "phonopy, phonon dispersion from given force constants (4 atoms): 2 s on 4 vCPUs (Intel Xeon).", "Together these used 7.0 vCPU-hours."]}}